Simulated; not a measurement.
{"formula": "SrRhZn2Ga", "space_group": "P4/mmm", "property": "orbital make-up of the electronic states", "method": {"name": "r²SCAN, with Löwdin's projections of the states", "program": "our DFT code", "known_error": "In our tests on 61 crystals, our DFT code and VASP agreed within 0.05 eV on a centre and 1 point on a share nine times in ten, but another choice of orbitals often changes a share by 10 to 60% of itself, and typically moves a centre by 0.1 eV, or by 0.3 for an early metal's d and 0.7 for a metal's p."}, "notes": ["Our DFT code projects the states on free atoms' orbitals, made orthogonal by Löwdin's method, and our own script averages over energy, so counts and shares are approximate.", "A shell's centre is the mean energy of the middle 80% of its filled states, over all its element's atoms, and its marks are the means around their 10% and 90% points. Its count includes its share of the bonds, so a formally empty shell has one too.", "In our tests against measurement (in arXiv:1505.05245 and arXiv:2007.11150), r²SCAN put the d states of Zn and Cd 1.6 to 3.2 eV too high.", "Energies are from the Fermi level, and states are counted down to −12 eV, or −17 for Zn 3d, Ga 4s and Ga 4p. A shell may have gaps between its marks, so its centre is a mean and needn't be a level. Weight in a distant band can pull a mark far out, and the centre too.", "Densities of states are of both spins, and are converged to about 5%, except beside narrow peaks and in dips. Those at the Fermi level are averaged over about 0.1 eV, so beside a steep edge they take in its tail.", "The rest of the states lies in shells that aren't named, such as most elements' outer s, or in no orbital, as between the atoms. Most metals' empty p shells aren't projected on, so their neighbours' counts and shares take in part of that weight.", "The empty d shell of Sr is projected on for the shares, and not for the counts.", "The d shell of Sr is wide enough to take in part of the neighbours' states, so its weight at the Fermi level can be too high."], "structure": {"cell": {"a": 4.824, "c": 4.713}, "sites": [["Sr", "1a", 0, 0, 0], ["Rh", "1d", 0.5, 0.5, 0.5], ["Zn", "2e", 0, 0.5, 0.5], ["Ga", "1c", 0.5, 0.5, 0]], "relaxed_in": "r²SCAN", "starting_structure": "a calculated one from the Alexandria database"}, "values": {"filled_shells": {"Rh 4d": {"electrons_per_atom": 8.7, "centre_eV": -3.11, "lower_mark_eV": -5.1, "upper_mark_eV": -2.0}, "Zn 3d": {"electrons_per_atom": 10.0, "centre_eV": -7.4, "lower_mark_eV": -7.6, "upper_mark_eV": -7.2}, "Ga 4s": {"electrons_per_atom": 1.5, "centre_eV": -6.53, "lower_mark_eV": -8.0, "upper_mark_eV": -3.5}, "Ga 4p": {"electrons_per_atom": 2.7, "centre_eV": -2.64, "lower_mark_eV": -5.3, "upper_mark_eV": -0.6}}, "states_at_the_fermi_level_per_eV_per_atom": 0.36, "mean_states_per_eV_per_atom_in_ranges_from_the_fermi_level": {"−1.5 to 0 eV": 0.3, "−0.3 to 0 eV": 0.26, "0 to 0.3 eV": 0.62, "0 to 1.5 eV": 0.46}, "shares_at_the_fermi_level_percent": {"Sr 4d": 35, "Rh 4d": 24, "Ga 4p": 20, "Ga 4s": 1, "the rest": 20}, "states_at_the_fermi_level_per_eV_per_atom_of_its_element": {"Sr 4d": 0.63, "Rh 4d": 0.44, "Zn 3d": 0.004, "Ga 4s": 0.013, "Ga 4p": 0.36}}, "ground_state": {"method": "r²SCAN", "program": "our DFT code", "energy_above_hull_meV_per_atom": 81, "magnetic_order": "none"}, "notes_on_the_results": {"notes": ["Within 1.5 eV of the Fermi level the density of states, per eV and atom and averaged over about 0.1 eV, is highest (0.76) at +0.25 eV. It stays above half of that from +0.03 to +0.83 eV. Within 1.5 eV of the Fermi level it is lowest (0.23) at −0.40 eV."]}, "run_times": {"this_property": ["Our DFT code, r²SCAN single point with density of states, 2 runs (5 atoms, 8×8×8 k-mesh, 14×14×14 k-mesh for the density of states): 45 s each on 4 vCPUs (Intel Xeon).", "Of these, the runs added for the analysis of the shells (methods run: r²SCAN) used 3.0 vCPU-minutes.", "Of these, the runs added for the analysis of the Fermi level (methods run: r²SCAN) used 3.0 vCPU-minutes.", "A calculation may also rest on runs that weren't added for it."]}}